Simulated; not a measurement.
{"formula": "BaGaSi", "space_group": "P-6m2", "property": "optical response and colour of a metal", "method": {"name": "r²SCAN", "program": "dft", "known_error": "In our tests on 21 metals, its reflectance near 633 nm missed the measured one by 4 percentage points in the median, but by 19 to 28 in copper, TiN and AuAl₂, and in an earlier test by 38 in VN."}, "notes": ["The spectrum is that of independent particles, without local fields or spin–orbit coupling. The free electrons' damping isn't calculated, but taken as 0.1 eV. The transitions between bands are smeared by 0.1 eV, and their lifetimes, which would smooth peaks and dips, are left out.", "A reflectance is a flat surface's at normal incidence, and the colour is that of its mirror reflection in daylight. They and ε are means over polarisations. The film is free-standing and has that mean ε, and the sunlight is AM1.5G. The sphere is far smaller than the wavelength, and a value for a range is a mean over photon energy. The dip is the lowest clear local minimum from 390 to 750 nm, and its place is only rough.", "The lowest plasmon is taken as the first energy at which ε₁ rises through zero with an ε₂ under 2, or under 5 if that zero is sharp. The strongest peak of energy loss can lie far higher. Over 8 eV ε₁ often grazes zero, so the plasmon can be many eV wide, and another zero could have counted. Its energy hasn't been tested against measurement."], "structure": {"cell": {"a": 4.234, "c": 5.164}, "sites": [["Ba", "1a", 0, 0, 0], ["Ga", "1d", "1/3", "2/3", 0.5], ["Si", "1f", "2/3", "1/3", 0.5]], "relaxed_in": "r²SCAN", "starting_structure": "a calculated one from the Materials Project"}, "values": {"unscreened_plasma_energy_of_free_electrons_eV": 3.48, "least_unscreened_plasma_energy_over_polarisations_eV": 2.25, "polarisation_of_plasmon_and_onset": "across c", "lowest_plasmon_eV": 11.34, "interband_onset_eV": 0.69, "reflectance_percent": {"450 nm": 35, "550 nm": 42, "633 nm": 38, "650 nm": 36}, "permittivity_at_633_nm": {"ε1": 12, "ε2": 11}, "dip_in_reflectance": {"wavelength_nm": 700, "reflectance_percent": 33}, "interband_ε2": {"0.5 eV": 0.07, "0.75 eV": 2.0, "1 eV": 15, "1.25 eV": 10, "1.5 eV": 8.5, "2 eV": 13, "3 eV": 11, "5 eV": 7.4}, "colour_CIELAB": {"L*": 70, "a*": -5, "b*": 6, "C*": 8}, "sunlight_absorbed_by_an_opaque_piece_percent": 59, "daylight_through_a_10_nm_film_percent": 30, "width_of_hyperbolic_range_eV": 0.2, "absorption_of_a_small_sphere_in_water_um2_per_um3": {"400 to 700 nm": 12, "700 to 1350 nm": 7.6}, "mean_interband_ε2_from_800_to_2500_nm": 7.7}, "ground_state": {"method": "r²SCAN", "program": "dft", "energy_above_hull_meV_per_atom": 0, "magnetic_order": "none"}, "notes_on_the_results": {"notes": ["The free electrons' plasma energy is 3.48 eV (4.0 across c and 2.2 along c). The plasmon is given for light polarised across c, where the crystal conducts best. That polarisation's ε₁ first rises through zero at 0.83 eV, but with an ε₂ of 6.6 that is too damped to count as a plasmon. The lowest zero that is sharp, or has little loss, is the plasmon at 11.34 eV. By axis, the lowest plasmons are: none under 8 eV (a zero at 0.83 eV is too damped) across c and 0.51 eV along c.", "Up to 8 eV, the mean ε₂ of the transitions between bands has local peaks of 15 at 1.1 eV, 15 at 2.2 eV and 15 at 3.4 eV. For light polarised across c, the ε₂ of the transitions between bands first reaches 1 at 0.69 eV. A clear window, in which it stays under 1 just above the plasmon, is looked for only where the plasmon lies under 5 eV.", "At 633 nm, by axis, ε is 16 + 14i across c and 5.4 + 5.4i along c. Depending on the polarisation, it reflects 44% across c and 26% along c, a contrast of 19 points by the unrounded values.", "Between 0.5 and 5 eV, a small sphere of it in water absorbs with its most prominent peak at 0.78 eV, where its cross-section for each volume is 10 μm² per μm³ and ε is −3.6 + 5.7i for the polarisation that absorbs most. By 5 eV that cross-section has risen further, to 77. The sphere's plasmon needs ε₁ near −3.5 and a small ε₂.", "From 0.55 eV to 0.75 eV the crystal is hyperbolic: ε₁ is negative for one polarisation and positive for another, and in both larger in size than ε₂. The loss matters least at 0.62 eV, where ε is −20 + 6.8i across c and 8.0 + 2.4i along c. Its lower end is set by the positive ε₁, and just beyond it ε is 2.4 + 3.2i along c. Its upper end is set by the negative ε₁, and just beyond it ε is −5.2 + 5.5i across c."]}, "run_times": {"this_property": ["r²SCAN single point with independent-particle optics (3 atoms, 900 k-points, 42 bands, k·p interpolation between the k-points): 36 s on 4 vCPUs (AMD EPYC)."]}}